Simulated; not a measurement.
{"formula": "KMnBi", "space_group": "P4/nmm", "property": "magnetic ground state among collinear orders", "method": {"name": "r²SCAN+rVV10", "program": "dft", "known_error": "On insulators without a U in our tests, it told rightly whether a magnet has a net moment or is an antiferromagnet in 124 of 135, missed measured ordered moments by 0.4 μB on average, and gave an order to 9 of 22 that really have none. Its competing phases and elements may have used any of our builds. Put on one zero, their energies agreed within 0.13 meV per atom in nine of ten, but about one magnetic run in fifty ended in another state."}, "notes": ["The moments are spins alone, and a site's is that within a sphere whose radius is about 0.4 of its atom's shortest bond.", "The values with spin–orbit coupling rest on a further run, with no atom moved and the spins started along c. All the others leave it out.", "The ground state's two gaps alone don't show whether spin–orbit coupling has inverted the bands.", "Without spin–orbit coupling, the gap in r²SCAN+rVV10 of a compound of Pb, Bi or Po can be far wider than the real one, as it is in PbTe and Bi₂Te₃.", "With spin–orbit coupling a gap in r²SCAN+rVV10 is usually too narrow, unless the bands are inverted, so it needn't be nearer the real one than the gap without."], "caution": "Some of these results are doubtful; see the notes after them.", "structure": {"origin_choice": 2, "cell": {"a": 4.718, "c": 8.254}, "sites": [["K", "2c", 0.25, 0.25, 0.346], ["Mn", "2a", 0.75, 0.25, 0], ["Bi", "2c", 0.25, 0.25, 0.8011]], "relaxed_in": "r²SCAN+rVV10", "starting_structure": "a calculated one from the Materials Project"}, "values": {"magnetic_order": "antiferromagnetic", "kind_of_order_is_decided_in_this_method": true, "net_moment_μB_per_formula_unit": 0.0, "site_moments_μB": {"Mn": [4.34, -4.34]}, "with_spin_orbit": {"sizes_of_spin_moments_μB": {"Mn": 4.34}}, "without_it_on_the_same_k_points": {"sizes_of_spin_moments_μB": {"Mn": 4.34}}, "list_of_orders": [{"order": "spins opposed in all of the Mn–Mn pairs at 3.39 Å, none at 4.79 Å and all at 8.27 Å", "energy_meV_per_magnetic_atom": -232}, {"order": "the ground state's order (spins opposed in all of the Mn–Mn pairs at 3.39 Å, none at 4.79 Å and none at 8.27 Å)", "energy_meV_per_magnetic_atom": -232}, {"order": "spins opposed in half of the Mn–Mn pairs at 3.39 Å, all at 4.79 Å and all at 8.27 Å", "energy_meV_per_magnetic_atom": -166}, {"order": "spins opposed in half of the Mn–Mn pairs at 3.39 Å, all at 4.79 Å and none at 8.27 Å", "energy_meV_per_magnetic_atom": -165}, {"order": "parallel spins", "energy_meV_per_magnetic_atom": 0}]}, "measured": ["The measured magnetic order is antiferromagnetic, with a magnetic cell equal to the crystal's, by neutron diffraction (Schucht et al., Zeitschrift für anorganische und allgemeine Chemie, 1999).", "The measured ordered moment of its Mn atoms is 4.5 ± 0.1 μB, at 8.5 K, by neutron diffraction, on a powder (Schucht et al., Zeitschrift für anorganische und allgemeine Chemie, 1999).", "A real order can be non-collinear, or repeat over a longer distance than any of the few arrangements that are calculated.", "An ordered moment that is measured by neutrons includes the orbital part, and in an antiferromagnet is lowered by zero-point fluctuations of the spins, while a calculated one is the spin within a sphere."], "ground_state": {"method": "r²SCAN+rVV10", "program": "dft", "energy_above_hull_meV_per_atom": 0}, "notes_on_the_results": {"notes": ["By their coarse meshes of k-points, the list's energies can be several meV off.", "Spins are opposed in all of the Mn–Mn pairs at 3.34 Å and in none at 4.72 Å. The spins form alternating (100) layers, 2.4 Å apart.", "This is the lowest state found from eight collinear starts. The list's distances and energies, per Mn, are from rougher runs with fewer k-points, on the structure relaxed from parallel spins. With the two compared states relaxed and with the full k-points, this state lies 247 meV per Mn below parallel spins. The order that is lowest in the list has no final run to set against this one, so the pattern of the opposed spins is in doubt. The list leaves out further states, from −144 up. In the list, the state at 0 is a metal."]}}